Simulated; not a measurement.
{"formula": "La2Rh3CuAl4", "space_group": "P-4m2", "property": "Bader charges", "method": {"name": "r²SCAN, with Bader's analysis of the density", "program": "our DFT code", "known_error": "In our tests on over 100 crystals, our DFT code's and VASP's mean charges of an element differed by 0.01 e in the median, and by about 0.3 e at most, in perchlorates, where our DFT code's match a calculation with all the electrons."}, "notes": ["Sites are numbered by element in the order of the structure's list, and are given only where an element's atoms differ by 0.05 e or more.", "A Bader charge is not an oxidation state: in a salt it's usually smaller, and in an alloy it also counts how the atoms share the space.", "Our own script averages the atoms' charges, and gives any maximum of the density on a bond between two like atoms of a non-metal or metalloid to those atoms.", "Electrons between the atoms, as in an electride, count as an atom's unless the density has a maximum there."], "structure": {"cell": {"a": 4.289, "c": 10.253}, "sites": [["La", "2g", 0, 0.5, 0.2441], ["Rh", "1a", 0, 0, 0], ["Rh", "2g", 0, 0.5, 0.631], ["Cu", "1b", 0.5, 0.5, 0], ["Al", "1c", 0.5, 0.5, 0.5], ["Al", "1d", 0, 0, 0.5], ["Al", "2g", 0, 0.5, 0.8814]], "relaxed_in": "r²SCAN", "starting_structure": "a calculated one from the Alexandria database"}, "values": {"mean_charges_e": {"La": 1.54, "Rh": -2.59, "Cu": -1.12, "Al": 1.45}, "charges_of_unlike_sites_e": {"Rh1": -2.18, "Rh2": -2.8, "Al1": 1.53, "Al2": 1.53, "Al3": 1.38}, "mean_basin_volumes_Å3": {"La": 21.5, "Rh": 29.6, "Cu": 19.4, "Al": 9.3}}, "ground_state": {"method": "r²SCAN", "program": "our DFT code", "energy_above_hull_meV_per_atom": 79, "magnetic_order": "none"}, "run_times": {"this_property": ["Our DFT code, r²SCAN single point with Bader charges (10 atoms, 486 k-points): 62 s on 4 vCPUs (AMD EPYC)."]}}